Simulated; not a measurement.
{"formula": "BaPtS3", "space_group": "P6_3/mmc", "property": "elastic stiffness", "method": {"name": "r²SCAN, from the stresses under strains of about 1% with the atoms relaxed, at 0 K", "program": "dft", "known_error": "In our tests of r²SCAN on semiconductors and insulators without moments, the bulk modulus was typically 6% from the measured one (167 crystals), and the shear modulus 4%, mostly too high (57)."}, "notes": ["The constants are the independent ones, in Voigt's notation, with x along a and y in the plane of a and b.", "The values leave out spin–orbit coupling."], "values": {"bulk_modulus_GPa": null, "shear_modulus_GPa": null, "young_modulus_GPa": null, "poisson_ratio": null, "elastically_stable": false, "elastic_constants_GPa": {"C11": 87.7, "C12": 29.8, "C13": 23.4, "C33": 99.1, "C44": -16.9}, "density_g_per_cm3": 5.97}, "structure": {"cell": {"a": 6.68, "c": 6.171}, "sites": [["Ba", "2c", "1/3", "2/3", 0.25], ["Pt", "2a", 0, 0, 0], ["S", "6h", 0.8412, 0.6824, 0.25]], "relaxed_in": "r²SCAN", "starting_structure": "a calculated one from the Open Quantum Materials Database"}, "ground_state": {"method": "r²SCAN", "program": "dft", "energy_above_hull_meV_per_atom": 63, "magnetic_order": "none"}, "notes_on_the_results": {"notes": ["The crystal is mechanically unstable, and has no moduli: the strain ε₄ lowers its energy.", "The remaining notes are on the crystal's structure and ground state.", "At its size, the gap in r²SCAN is typically 20 to 40% too narrow, by our tests, and can be under half the real one."]}, "run_times": {"this_property": ["r²SCAN relaxation in a fixed cell for the elastic constants, 5 runs (10 atoms, 252 k-points): from 5 s (1 step) to 16 s (4 steps) on 16 vCPUs (AMD EPYC), summing to 55 s.", "r²SCAN single point for the elastic constants (10 atoms, 252 k-points): 12 s on 4 vCPUs (AMD EPYC).", "Together these used 15 vCPU-minutes."]}}